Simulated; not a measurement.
{"formula": "LiCuMnO4", "space_group": "Imma", "property": "effective masses", "method": {"name": "r²SCAN+U without spin–orbit coupling or phonons, as the bare bands' conductivity masses, averaged over each edge's carriers at 300 K", "program": "The DFT code and BoltzTraP2 26.3.1", "known_error": "We have no test on magnets, whose masses depend strongly on the functional and the U."}, "notes": ["A carrier's mass is the harmonic mean over directions.", "The distance to the next band is the least at one k-point, among the states within 0.1 eV of the edge.", "A density-of-states mass is that of one band with both spins which would hold as many carriers.", "The moments are held in their order, which a real crystal may have lost at 300 K. Another order, even of nearly the same energy, can halve or double a heavy mass.", "These masses can depend strongly on the U, and with the same U two codes differed by a quarter in one of our tests. Real carriers in such a crystal may hop as small polarons, which are left out.", "Coordinates of k are in the reciprocal axes of the conventional cell.", "The remaining notes are on the crystal's structure and ground state.", "r²SCAN+U can choose the wrong magnetic order, or give one to a crystal that really has none."], "caution": "Some of these results are doubtful; see the notes after them.", "structure": {"cell": {"a": 5.724, "b": 5.801, "c": 8.202}, "sites": [["Li", "4e", 0, 0.25, 0.6207], ["Cu", "4a", 0, 0, 0], ["Mn", "4c", 0.25, 0.25, 0.25], ["O", "8h", 0, 0.031, 0.2434], ["O", "8i", 0.2308, 0.25, 0.0203]], "relaxed_in": "r²SCAN+U (U = 1.7 eV on Mn)", "starting_structure": "a calculated one from the Materials Project"}, "values": {"electron_mass_mₑ": 0.77, "electron_masses_by_direction_mₑ": {"along b": 0.73, "along c": 0.75, "along a": 0.84}, "electron_density_of_states_mass_mₑ": 0.45, "effective_density_of_conduction_states_at_300_K_per_cm3": 7.6e+18, "conduction_bottom_at": "zone-boundary point k = (0, 0, 1)", "distance_to_the_next_conduction_band_of_its_spin_eV": 0.22, "distance_to_the_conduction_bottom_of_the_other_spin_eV": 1.85, "hole_mass_mₑ": 1.8, "hole_masses_by_direction_mₑ": {"along b": 0.92, "along c": 2.6, "along a": 6.3}, "hole_density_of_states_mass_mₑ": 1.4, "effective_density_of_valence_states_at_300_K_per_cm3": 4.2e+19, "valence_top_at": "zone-boundary point k = (0, 0, 1)", "distance_to_the_next_valence_band_of_its_spin_eV": 0.21, "distance_to_the_valence_top_of_the_other_spin_eV": 0.68}, "ground_state": {"method": "r²SCAN+U", "program": "dft", "energy_above_hull_meV_per_atom": 0, "magnetic_order": "ferrimagnetic"}, "notes_on_the_results": {"notes": ["The gap of these bands, 0.47 eV, is well under HSE06's, 2.05, but HSE06 can overstate the gaps of such compounds, so either may be the nearer.", "The real crystal may be a metal, without these band edges.", "The remaining notes are on the crystal's structure and ground state.", "The crystal has moments on Cu, which has no U, and in our tests on such compounds the gap in r²SCAN+U was typically a third of HSE06's."]}, "run_times": {"this_property": ["r²SCAN+U single point with band energies, 5 runs (14 atoms, 300 k-points, spin-polarised): from 11 s (bands at 64 k-points) to 69 s (bands at 320 k-points) on 16 vCPUs (Intel Xeon), summing to 2.5 min.", "BoltzTraP2, band interpolation and Boltzmann transport (14 atoms, 5 bands, 458 irreducible k-points): 6 s on 4 vCPUs (Intel Xeon).", "Together these used 41 vCPU-minutes."]}}